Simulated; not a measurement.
{"step": "HCHO* → CH2* + O*", "covered_by": "cymene*, 1 in the cell, or 0.6 a nm²", "abbreviations": {"cymene": "p-cymene, C10H14"}, "face": "Ru(0001)", "about": "Part of a network of reactions for the thermal atomic layer deposition of Ru on itself. The slab was cut from the crystal at rev-vdW-DF2's lattice (a = 2.711, c = 4.276 Å), and is 6.4 Å thick, with its lowest 50% of atoms held. In rev-vdW-DF2's tests of this slab with Cl, CO and an adatom, a finer k-mesh than the energies' moved an energy of adsorption by up to 0.01 eV (0.5%), a wider cell (where the site was the same) by 0.01 eV (0.6%), and more held layers by 0.07 eV (3.3%), where the percentages are of those energies' mean size.", "method": "Plane-wave PAW DFT in our DFT code. rev-vdW-DF2 made the structures and vibrations, from starts that learned potentials proposed, and r²SCAN+rVV10, optB88-vdW and RPBE are single points on those structures. optB88-vdW is close kin to rev-vdW-DF2, so their agreement shows little. RPBE has no dispersion, so it binds large fragments too weakly, to the slab and to each other. A star marks what is adsorbed. Energies are electronic, with no zero-point energy unless they say so. PET-MAD ran with D3 dispersion. The slab is Ru100, with its lowest 50 atoms held, in a cell of 1.59 nm² by 25 Å, with a dipole correction. Its k-mesh is 2×2 shifted for structures and 3×3 shifted for energies, which are extrapolated from a Gaussian smearing of 0.2 eV. Each energy had a search for lower electronic states. rev-vdW-DF2's also tested for a magnet, and the other methods have spin only where it found one. In a bond or a structure the slab's atoms are marked (s) and the layer's (l), and z is from the slab's highest atom under the layer alone. Atoms count as bonded within 1.22 times the sum of their covalent radii plus 0.1 Å, and hollows of different stacking aren't told apart. Wavenumbers are with the slab held still, so by the reduced mass the stretch of a bond to one of its atoms is too low, by up to about half where that atom is much the lighter. The layer is held still too, so the stretch of a heavy atom's bond to one of its light atoms can be several times too low. The layer's copies are spectators, and whatever the equation names is added to them. Every structure has that same count, which stay whole on the slab but are arranged anew, and its energy is taken against the layer alone, as its own search arranged it, which needn't be the lowest way. What is added can squeeze the spectators into the rest of a small cell, which can cost more than on a wide face at this coverage. Only a metal atom that is added, bare or in a complex, may bond to spectators, and not if one of its ligands is their like. Any other bond to one counts as another species, and so as another step. Whether such a layer would form, or last at a process's temperature, isn't tested here. Each reactant and product is at its lowest found, in a cell of its own with the whole layer.", "the_layer_alone_in_rev-vdW-DF2": {"copies_by_their_bonds": {"C to 1 Ru (×5); H to 1 Ru": 1}}, "search": "The learned potential PET-MAD began 18 scans and 40 guesses with the bonds half made, tried tops in 112 further arrangements of the spectators, and refined the lowest. DFT tried 3 of its lowest paths, and a lower one may exist. Moves between sites, of the spectators too, are taken to be faster than the step.", "known_errors": ["Against 15 barriers of small molecules on Ru, Rh, Ir and NiAl, derived from measurements (three are those of functionals that match molecular beams, one of them RPBE), the mean absolute error was 0.41 eV (46% of the mean size) in rev-vdW-DF2, 0.50 (55%) in r²SCAN+rVV10, 0.35 (39%) in optB88-vdW and 0.16 (18%) in RPBE. On average rev-vdW-DF2 put the 7 from the gas 0.56 eV (77%) too low, the 5 splittings on the surface 0.29 eV (31%) too low and the 3 recombinations 0.28 eV (22%) too high. In rev-vdW-DF2, 29 differences between them of over 0.2 eV (0.87 on average) were 58% off, and 86% had the right sign. So rev-vdW-DF2 missed our pass mark (0.2 eV and 25%, with differences under 50% off and 85% right in sign). RPBE met it. Trends between faces are barely tested. No measured case had a halogen, a precursor or a large ligand, or was on Mo or a silicide.", "That check is of clean faces. Among spectators only two values were checked, water's binding among O on Ru and CO's barrier to burning among O on Rh (with 0.44 of a layer, against the measured 0.5), and the mean absolute error was 0.18 eV (20% of the mean size) in rev-vdW-DF2, 0.33 (37%) in r²SCAN+rVV10, 0.18 (21%) in optB88-vdW and 0.27 (30%) in RPBE. These are too few for a pass.", "A lower arrangement may exist. A fragment that is no step's reactant has seldom had such a start.", "Of 161 random states and tops on covered faces, a search twice as long from another seed found one lower by over 0.1 eV for 29 (18%), by 1.12 eV at most, and only a higher one for 25. It found one for 1 of the 2 that had none.", "In 14 random cases with no spin in the narrower cells, VASP's r²SCAN+rVV10 gave the saddles' heights over their two ends within 0.008 eV of this program's on average (1.0% of their mean size), and 0.04 eV at worst."], "outcome": "The top is a saddle that was converged on DFT's forces, with a negative curvature along its mode. DFT relaxations from its two sides gave the structures before and after it. Those could stop at 0.05 eV/Å, so either may be a shelf and no true minimum.", "top_above_the_reactants_eV": {"covered": {"rev-vdW-DF2": 0.94, "r²SCAN+rVV10": 1.01, "optB88-vdW": 0.92, "RPBE": 0.92, "range": "0.09 eV, 9% of their mean size (0.09 eV without RPBE)"}, "clean": {"rev-vdW-DF2": 0.83, "r²SCAN+rVV10": 0.89, "optB88-vdW": 0.82, "RPBE": 0.85}}, "top_above_the_free_molecule_eV": {"covered": {"rev-vdW-DF2": -0.52, "r²SCAN+rVV10": -0.66, "optB88-vdW": -0.52, "RPBE": 0.37, "range": "1.03 eV, 199% of their mean size (0.14 eV without RPBE)", "signs": "differ, but only by RPBE's"}, "clean": {"rev-vdW-DF2": -0.56, "r²SCAN+rVV10": -0.72, "optB88-vdW": -0.54, "RPBE": 0.26}}, "top_above_the_products_eV": {"covered": {"rev-vdW-DF2": 2.05, "r²SCAN+rVV10": 2.29, "optB88-vdW": 1.94, "RPBE": 1.96, "range": "0.35 eV, 17% of their mean size (0.35 eV without RPBE)"}, "clean": {"rev-vdW-DF2": 2.01, "r²SCAN+rVV10": 2.24, "optB88-vdW": 1.9, "RPBE": 1.87}}, "reaction_energy_eV": {"covered": {"rev-vdW-DF2": -1.11, "r²SCAN+rVV10": -1.28, "optB88-vdW": -1.02, "RPBE": -1.04, "range": "0.26 eV, 23% of their mean size (0.26 eV without RPBE)", "signs": "agree"}, "clean": {"rev-vdW-DF2": -1.17, "r²SCAN+rVV10": -1.35, "optB88-vdW": -1.08, "RPBE": -1.02}}, "rise_of_the_top_from_the_clean_face_eV": {"rev-vdW-DF2": 0.04, "r²SCAN+rVV10": 0.06, "optB88-vdW": 0.02, "RPBE": 0.11, "range": "0.09 eV, of values near zero (0.04 eV without RPBE)", "signs": "too near zero to tell"}, "rates": {"about": "By transition-state theory, at kT/h over the highest in free energy of the top and the two sides, with no tunnelling, diffusion or count of equivalent paths. Where two fragments meet, a constant is per site, and is to be multiplied by both coverages. The adsorbate's atoms vibrate harmonically on a rigid slab, with imaginary modes and those under 50 cm⁻¹ raised to that, which understates the entropy of what is loosely bound. They leave out the layer's own vibrations and the entropy of its arrangements.", "°C": [200, 300, 400], "forward": {"rev-vdW-DF2_zero_point_change_to_the_top_eV": -0.08, "rev-vdW-DF2_prefactor_over_the_top_at_300_°C_per_s": "1.5e+13", "log10_rate_constant_per_s": {"rev-vdW-DF2": [3.9, 5.6, 6.8], "r²SCAN+rVV10": [3.2, 5.0, 6.3], "optB88-vdW": [4.2, 5.8, 7.0], "RPBE": [4.2, 5.8, 7.0], "range": [1.0, 0.8, 0.7], "range_without_RPBE": [1.0, 0.8, 0.7]}}, "backward": {"rev-vdW-DF2_zero_point_change_to_the_top_eV": 0.04, "rev-vdW-DF2_prefactor_over_the_top_at_300_°C_per_s": "2.3e+13", "log10_rate_constant_per_s": {"rev-vdW-DF2": [-9.0, -5.0, -2.3], "r²SCAN+rVV10": [-11.5, -7.1, -4.0], "optB88-vdW": [-7.8, -4.1, -1.4], "RPBE": [-8.0, -4.2, -1.6], "range": [3.7, 3.0, 2.6], "range_without_RPBE": [3.7, 3.0, 2.6]}}, "from_the_gas": {"about": "Of an ideal gas that is trapped at every collision, and then either leaves or takes this step, on 15 sites a nm². It assumes a free way to where the path begins, which may be a ready hole in the layer, so the real chance may be orders of magnitude lower.", "collisions_per_site_and_s_at_10_Pa": [15000.0, 13000.0, 12000.0], "log10_chance_per_collision_if_the_way_in_is_free": {"rev-vdW-DF2": [0.0, -0.1, -0.3], "r²SCAN+rVV10": [0.0, 0.0, 0.0], "optB88-vdW": [0.0, -0.1, -0.3], "RPBE": [-8.0, -7.2, -6.6], "range": [8.0, 7.2, 6.6], "range_without_RPBE": [0.0, 0.1, 0.3]}}}, "in_rev-vdW-DF2": {"apart": {"HCHO*": "C to 1 Ru; O to 2 Ru", "CH2*": "C to 3 Ru; H to 1 Ru", "O*": "O to 3 Ru"}, "along_the_path": {"before": {"eV_against_the_top_on_the_structures_mesh": -0.8, "parting_C1–O4_Å": 1.42, "bonded": "C to 1 Ru; O to 2 Ru"}, "top": {"eV_against_the_top_on_the_structures_mesh": 0.0, "parting_C1–O4_Å": 1.97, "bonded": "C to 1 Ru; O to 2 Ru"}, "after": {"eV_against_the_top_on_the_structures_mesh": -1.85, "parting_C1–O4_Å": 4.67, "bonded": "C to 3 Ru; H to 1 Ru; O to 3 Ru"}}, "at_the_top": {"bonds_to_the_slab_Å": {"C1–Ru(s)": [2.0], "O4–Ru(s)": [2.04, 2.07]}, "own_bonds_Å": {"C1–H2": 1.1, "C1–H3": 1.1}, "bader_charge_e": -0.89, "bader_charges_e": {"C1": -0.14, "H2": 0.04, "H3": 0.05, "O4": -0.84}, "work_function_eV": {"the_layer_alone": 4.25, "with_it": 4.2}, "wavenumbers_cm-1": "480i 125 159 283 459 530 634 671 949 1320 2965 3054", "to_the_nearest_spectators_Å": ["H2–H(l) 2.25"], "structure_Å": "C1 0.00 0.00 1.88; H2 -0.44 -0.79 2.51; H3 0.53 0.76 2.47; O4 1.63 -1.02 1.45; Ru(s) -0.72 0.37 0.05; Ru(s) 0.61 -1.95 -0.07; Ru(s) 1.97 0.38 -0.03; H(l) 0.38 -2.72 3.32"}}, "notes": ["Some of the clean face's values are from a cell of another width."], "doubts": ["The barrier to getting through the layer from the gas has no estimate here, and may be what limits this step."], "run_times": ["a search for a fragment's layers with the learned potential PET-MAD (244 atoms): 3,726 s on 16 vCPUs (AMD EPYC).", "anneals by molecular dynamics, and relaxations with a learned potential, and not DFT (124 atoms): 136 s on one shared H100.", "relaxations with a learned potential, and not DFT (124 atoms): 2 s on one shared H100.", "rev-vdW-DF2 relaxation of a slab in our DFT code, 5 runs (124 atoms): 252 to 509 s each on 16 vCPUs (AMD EPYC).", "a run of our DFT code that needed more memory (124 atoms): 637 s on 16 vCPUs (AMD EPYC).", "rev-vdW-DF2 single point on a slab in our DFT code, with a search for lower electronic states (124 atoms): 344 s on 32 vCPUs (AMD EPYC).", "a search for a fragment's poses with the learned potential PET-MAD (104 atoms): 192 s on 16 vCPUs (AMD EPYC).", "a search for a step's saddles with the learned potential PET-MAD, 2 runs (104 to 128 atoms): 784 to 2,147 s each on 16 vCPUs (AMD EPYC).", "a search for a fragment's poses among spectators with the learned potential PET-MAD (128 atoms): 471 s on 16 vCPUs (AMD EPYC).", "rev-vdW-DF2 search for a saddle and its ends in our DFT code, with the learned potential PET-MAD choosing the steps (128 atoms): 3,093 s on 16 vCPUs (Intel Xeon).", "r²SCAN+rVV10 single point on a slab in our DFT code, with a search for lower electronic states, 2 runs (124 to 128 atoms): 345 to 1,300 s each on 16 vCPUs (AMD EPYC, Intel Xeon).", "optB88-vdW single point on a slab in our DFT code, with a search for lower electronic states, 2 runs (124 to 128 atoms): 95 to 204 s each on 16 vCPUs (AMD EPYC).", "RPBE single point on a slab in our DFT code, with a search for lower electronic states, 2 runs (124 to 128 atoms): 77 to 116 s each on 16 vCPUs (AMD EPYC).", "rev-vdW-DF2 single point on a slab in our DFT code, with a search for lower electronic states, 2 runs (124 to 128 atoms): 85 to 959 s each on 16 vCPUs (AMD EPYC).", "rev-vdW-DF2 force constants of an adsorbate by finite differences in our DFT code (128 atoms): 2,510 s on 16 vCPUs (Intel Xeon)."]}